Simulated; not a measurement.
{"formula": "Rb2Zn(SeO4)2·6H2O", "space_group": "P2_1/c", "property": "a calculation that gave no result", "of": {"calculation": "Bader's analysis"}, "method": {"name": "Bader's analysis, for the crystal as relaxed in r²SCAN", "program": "dft"}, "notes": ["The remaining notes are on the crystal's structure and ground state.", "The gap in r²SCAN is typically 20 to 30% too narrow, by our tests."], "structure": {"cell": {"a": 6.368, "b": 12.566, "c": 9.297, "beta": 105.01}, "sites": [["Rb", "4e", 0.344, 0.1554, 0.6349], ["Zn", "2a", 0, 0, 0], ["H", "4e", -0.0026, 0.184, 0.8531], ["H", "4e", 0.0721, 0.5949, 0.7684], ["H", "4e", 0.0948, 0.1257, 0.2424], ["H", "4e", 0.3151, 0.0895, 0.2075], ["H", "4e", 0.334, 0.5561, 0.4029], ["H", "4e", 0.3231, 0.6385, 0.5266], ["Se", "4e", 0.2691, 0.6369, 0.0946], ["O", "4e", 0.0264, 0.1099, 0.8303], ["O", "4e", 0.0368, 0.6793, 0.1227], ["O", "4e", 0.1646, 0.112, 0.1619], ["O", "4e", 0.2268, 0.565, 0.9423], ["O", "4e", 0.2926, 0.5636, 0.4972], ["O", "4e", 0.4008, 0.5626, 0.2357], ["O", "4e", 0.4243, 0.7399, 0.0831]], "relaxed_in": "r²SCAN", "starting_structure": "a measured one from the Crystallography Open Database"}, "ground_state": {"method": "r²SCAN", "program": "dft", "energy_above_hull_meV_per_atom": 0, "magnetic_order": "none"}, "notes_on_the_results": {"notes": ["The DFT code has no result, since this run didn't finish."]}, "run_times": {"this_calculation": ["r²SCAN single point with Bader charges, stopped by an error, 3 runs (62 atoms, 63 k-points): 2.9 to 6.6 min each on 16 vCPUs (AMD EPYC), summing to 14 min."]}}